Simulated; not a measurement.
{"subject": "A step of wet etching: the Si–Si bond of SiH₃–SiH₃, attacked in water by water, with 1 further water molecule", "context": "The cluster is a free molecule that stands for one site of silicon, with no lattice to hold it. The etchant is met in rinses and every aqueous bath. Clusters and etchants are crossed systematically, so this needn't be a workable etch, and one step's rate isn't a film's etch rate.", "cluster_smiles": "[SiH3:1][SiH3:2]", "etchant_smiles": "[OH2:3]", "numbered_atoms": "1 is the centre, 2 leaves it, and 3 or an atom like it attacks. Protons on N, O, S and halogens are free to move, so the names are of the starting forms.", "total_charge": 0, "method": {"search": "A learned potential (OrbMol-v2), with a correction for the solvent that we fitted to DFT, searched at random for the complexes, intermediates and saddles, with protons passing directly or by way of the other molecules. It kept only paths on which the named etchant breaks the named bond, though a water may bind the centre too, and which leave the cluster's other bonds whole. So an attack by another of the molecules, on another bond or on a capping group may be faster. Most of that search ran on a quicker network that we taught to copy the potential, which then refined the lowest. All structures are closed shells, so no path by way of radicals, or of the solid's own electrons and holes, was searched.", "structures_and_vibrations": "B3LYP-D4 in PySCF, in a C-PCM continuum of water with SMD's radii (but at least 2 Å for metals), then converged the lowest candidates, followed each saddle downhill to both its ends by relaxations in short steps, and gave the vibrations, by differences of its forces. Its basis is def2-SVP on H to F, and def2-TZVP on heavier atoms without the main groups' f functions, with diffuse functions on N, chalcogens and halogens. Every structure, vibration and energy here is from DFT or beyond. ", "energies": "Final energies are single points by PySCF, in the def2-TZVPD basis with density fitting, in SMD's continuum of water at 25 °C, with SMD18's radii for Br and I and at least 2 Å for each metal. Elements past Kr have def2's scalar-relativistic core potentials, and there is no other relativity, no spin–orbit coupling and no counterpoise correction. The second continuum is C-PCM, with 1.2 times the van der Waals radii (1.32 Å for H, and at least 2.4 Å for metals) and no surface tensions. The values in a vacuum are on the same structures. There most ions with two or more negative charges don't bind their last electrons, which only the basis holds in. CCSD(T) is a composite estimate of its basis limit in a vacuum, with ωB97M-V's solvation energy added: Hartree–Fock in quadruple zeta, MP2's correlation extrapolated from triple and quadruple zeta (both by PySCF), and Psi4's DLPNO-CCSD(T) less its local MP2 in triple zeta, with its normal cut-offs, but for a tight one on pairs and looser ones on triples. The bases are jun-cc-pV(n+d)Z for H, B to F and Al to Cl, cc-pwCVnZ for the d block, and aug-cc-pwCVnZ less its highest diffuse shell for the heavier p block, with core potentials from Cu on. The d block's outer cores and the heavier p block's d shells are correlated, and other cores are frozen. On 14 small reactions of ours, the local approximation was 0.014 eV (0.6% of their mean size) from canonical CCSD(T) on average, and at most 0.04 eV (3%), and bound every complex a little too weakly.", "charges_and_bond_orders": "Charges, Wiberg's bond orders (both in intrinsic atomic orbitals) and frontier levels are ωB97M-V's in SMD. Atoms are numbered by their lines in that point's own structure, and angles are in degrees.", "free_energies": "A free energy adds to each method's energy the zero-point and thermal terms of a rigid rotor and harmonic oscillator, with Grimme's free-rotor entropy for soft modes, at 1 mol/L. Each state is the lowest arrangement that was found for it, with no symmetry number or entropy of conformers, so values are for one bond. Changes of conformer and of hydrogen bonds, the moves of protons away from an intermediate's centre or within the reactants' and products' complexes, and a metal's uptake of water are all taken to be fast.", "barriers_and_rates": "The barrier is the largest rise in free energy along the path, from the separate reactants, their complex, or any intermediate that is reached before that rise's top. B3LYP-D4, with estimated thermal terms, judges which minima off the path are so reached. But where such a minimum seemed deep enough to raise the barrier, and its way in lay within about 30 kJ/mol of that top, ωB97M-V at 25 °C settles it for all methods. Every method's barrier is along the path that is lowest by ωB97M-V, which needn't be its own lowest. Rates are Eyring's, with no tunnelling or recrossing. The continuum is that of pure water at 25 °C at every temperature, which is a rough stand-in for a hot or concentrated bath, and its own entropy is counted in the energy. Bringing molecules together costs a gas's entropy here, so a barrier from the separate reactants probably grows too fast with temperature, by roughly 15 kJ/mol in 100 K, and these rates give no reliable activation energy."}, "known_errors": "These calculations missed their check against measurements, in every method. On 31 measured rates of molecules in water, ωB97M-V's barriers are 13 kJ/mol (17%) off on average, which is over a hundredfold in rate. It orders 49 of 53 clearly different pairs of molecules' rates rightly, but its differences are about as far off as the measured ones are large. Against 19 etch rates of Si, Ge and their compounds, each taken as one site's barrier, it's 27 kJ/mol (30%) off, and orders only 16 of 21 clear pairs rightly, so it doesn't predict selectivities. Its 22 activation energies are 30 kJ/mol (51%) too low on average. No molecule tested an oxidation, fluoride's attack on Si, or any bond of Si or Ge but Si–O, and nothing tested HfO₂, ZrO₂, a low-k film or any III–V compound but AlN. For Si–Si and Si–H bonds, ωB97M-V's barriers are 4 kJ/mol (5%) off on average against five etch rates of silicon, in baths with no oxidant. In our own tests, three new searches in place of the one, with an earlier and less thorough way of following them up, moved 102 barriers by 4 kJ/mol (6%) on average, 13 of them by over 10, and by at most 26. Converging and vibrating the structures again in a triple-zeta basis on every atom moved 21 smaller cases' barriers by 1.2 kJ/mol (1.4%) on average, and by at most 4. The forces leave out the grid's response. Adding it, on a finer grid, moved 34 structures' free energies by 0.3 kJ/mol on average (0.4% of a typical barrier), and by at most 3.", "separate_reactants": {"about": "The zero of every level is the cluster alone at 1 mol/L, and the etchant together with its waters at 27.7 mol/L, which is pure water's 55.3 shared among such clusters, each in the continuum.", "cluster": {"centre": "Si1", "centre's_charge": 0.39, "centre's_neighbours": [{"atoms": "Si1–Si2", "group": "SiH₃, which leaves", "length_ang": 2.348, "bond_order": 1.01, "charge": 0.39}, {"atoms": "Si1–H3", "group": "H", "length_ang": 1.487, "bond_order": 0.96, "charge": -0.13, "angle_from_the_leaving_atom": 110}, {"atoms": "Si1–H4", "group": "H", "length_ang": 1.487, "bond_order": 0.96, "charge": -0.13, "angle_from_the_leaving_atom": 110}, {"atoms": "Si1–H5", "group": "H", "length_ang": 1.487, "bond_order": 0.96, "charge": -0.13, "angle_from_the_leaving_atom": 110}], "highest_filled_eV": -10.248, "lowest_empty_eV": 1.155}, "etchant_with_its_waters": {"molecules": "2 H₂O", "highest_filled_eV": -11.431}}, "mechanism": "direct: no adduct of the new group was found to lie on the path", "lowest_path_found": [{"point": "the reactants' complex", "molecules": "Si₂H₆ + 2 H₂O", "free_energy_at_25_C_kJ_per_mol": {"ωB97M-V": 19.9, "PBE0-D3(BJ)": 19.4, "r²SCAN-D4": 19.4, "LC-ωPBE-D3(BJ)": 19.8, "CCSD(T)": 20.8, "ωB97M-V in C-PCM": 23.6}, "energy_without_thermal_terms_by_ωB97M-V_kJ_per_mol": -10.9, "centre": "Si1", "centre's_charge": 0.39, "centre's_neighbours": [{"atoms": "Si1–Si2", "group": "SiH₃, which leaves", "length_ang": 2.348, "bond_order": 1.01, "charge": 0.39}, {"atoms": "Si1–H5", "group": "H", "length_ang": 1.486, "bond_order": 0.96, "charge": -0.13, "angle_from_the_leaving_atom": 111}, {"atoms": "Si1–H6", "group": "H", "length_ang": 1.488, "bond_order": 0.96, "charge": -0.13, "angle_from_the_leaving_atom": 110}, {"atoms": "Si1–H7", "group": "H", "length_ang": 1.487, "bond_order": 0.96, "charge": -0.13, "angle_from_the_leaving_atom": 110}]}, {"point": "saddle 1", "what": "Between the two ends of its descents, Si1–O4 forms, Si1–Si2 breaks and H13 moves from O4 to Si2.", "unstable_mode_per_cm": "195i", "that_mode_mostly_changes": ["Si1–Si2", "Si2–H13"], "free_energy_at_25_C_kJ_per_mol": {"ωB97M-V": 154.2, "PBE0-D3(BJ)": 152.2, "r²SCAN-D4": 149.9, "LC-ωPBE-D3(BJ)": 169.0, "CCSD(T)": 167.2, "ωB97M-V in C-PCM": 157.3}, "energy_without_thermal_terms_by_ωB97M-V_kJ_per_mol": 122.9, "centre": "Si1", "centre's_charge": 0.87, "centre's_neighbours": [{"atoms": "Si1–Si2", "group": "SiH₃, which leaves", "length_ang": 3.004, "bond_order": 0.35, "charge": -0.15}, {"atoms": "Si1–O4", "group": "OH₂", "length_ang": 1.754, "bond_order": 0.55, "charge": -0.72, "hydrogen_bonds_accepted": 0, "angle_from_the_leaving_atom": 79}, {"atoms": "Si1–H5", "group": "H", "length_ang": 1.495, "bond_order": 0.85, "charge": -0.19, "angle_from_the_leaving_atom": 172}, {"atoms": "Si1–H6", "group": "H", "length_ang": 1.475, "bond_order": 0.92, "charge": -0.15, "angle_from_the_leaving_atom": 78}, {"atoms": "Si1–H7", "group": "H", "length_ang": 1.476, "bond_order": 0.91, "charge": -0.16, "angle_from_the_leaving_atom": 79}], "other_changing_bonds": [{"atoms": "Si2–H13", "length_ang": 2.502, "bond_order": 0.07}]}, {"point": "the products' complex", "molecules": "SiH₄O + SiH₄ + H₂O", "free_energy_at_25_C_kJ_per_mol": {"ωB97M-V": -59.0, "PBE0-D3(BJ)": -39.4, "r²SCAN-D4": -52.0, "LC-ωPBE-D3(BJ)": -46.2, "CCSD(T)": -52.6, "ωB97M-V in C-PCM": -61.1}, "energy_without_thermal_terms_by_ωB97M-V_kJ_per_mol": -85.4, "centre": "Si1", "centre's_charge": 1.03, "centre's_neighbours": [{"atoms": "Si1–Si2", "group": "SiH₄, which leaves", "length_ang": 4.105, "bond_order": 0, "charge": 0.57}, {"atoms": "Si1–O4", "group": "OH", "length_ang": 1.65, "bond_order": 0.77, "charge": -0.94, "hydrogen_bonds_accepted": 0}, {"atoms": "Si1–H5", "group": "H", "length_ang": 1.481, "bond_order": 0.93, "charge": -0.17}, {"atoms": "Si1–H6", "group": "H", "length_ang": 1.486, "bond_order": 0.9, "charge": -0.19}, {"atoms": "Si1–H7", "group": "H", "length_ang": 1.487, "bond_order": 0.9, "charge": -0.19}]}], "barrier": {"at_25_C_kJ_per_mol": {"ωB97M-V": 154.2, "PBE0-D3(BJ)": 152.2, "r²SCAN-D4": 149.9, "LC-ωPBE-D3(BJ)": 169.0, "CCSD(T)": 167.2, "ωB97M-V in C-PCM": 157.3}, "range_over_the_methods_kJ_per_mol": 19.1, "that_range_as_percent_of_ωB97M-V's_barrier": 12, "by_ωB97M-V_it_runs": "from the separate reactants to saddle 1", "its_parts_by_ωB97M-V_kJ_per_mol": {"energy_in_a_vacuum": 170.1, "the_continuum": -47.2, "zero_point_energy": 0.0, "thermal_enthalpy": -1.9, "minus_T_times_entropy": 33.2}, "the_same_rise_by_the_structures'_B3LYP-D4_kJ_per_mol": 168.3}, "rates": [{"celsius": 25, "barrier_by_ωB97M-V_kJ_per_mol": 154.2, "log10_of_the_rate_per_second_in_pure_water": {"ωB97M-V": -14.2, "PBE0-D3(BJ)": -13.9, "r²SCAN-D4": -13.5, "LC-ωPBE-D3(BJ)": -16.8, "CCSD(T)": -16.5, "ωB97M-V in C-PCM": -14.8}}, {"celsius": 80, "barrier_by_ωB97M-V_kJ_per_mol": 160.9, "log10_of_the_rate_per_second_in_pure_water": {"ωB97M-V": -10.9, "PBE0-D3(BJ)": -10.6, "r²SCAN-D4": -10.3, "LC-ωPBE-D3(BJ)": -13.1, "CCSD(T)": -12.9, "ωB97M-V in C-PCM": -11.4}}, {"celsius": 160, "barrier_by_ωB97M-V_kJ_per_mol": 170.7, "log10_of_the_rate_per_second_in_pure_water": {"ωB97M-V": -7.6, "PBE0-D3(BJ)": -7.4, "r²SCAN-D4": -7.1, "LC-ωPBE-D3(BJ)": -9.4, "CCSD(T)": -9.2, "ωB97M-V in C-PCM": -8.0}}], "net_reaction": {"about": "That bond's reaction with the neutral reagent, between separate molecules in the continuum with no explicit water, each at 1 mol/L but for water, which is pure. Against eight measured equilibria, ωB97M-V's net reactions are 28 kJ/mol (109%) too favourable for the four in which HF replaces a borate's OH, and 6 (47%) off on average for the rest.", "smiles": "O + [SiH3][SiH3] >> O[SiH3] + [SiH4]", "free_energy_at_25_C_kJ_per_mol": {"ωB97M-V": -83.8, "PBE0-D3(BJ)": -62.8, "r²SCAN-D4": -75.6, "LC-ωPBE-D3(BJ)": -70.0, "CCSD(T)": -78.4, "ωB97M-V in C-PCM": -87.9}, "energy_without_thermal_terms_by_ωB97M-V_kJ_per_mol": -70.2}, "other_saddles_or_held_points": {"about": "These are the structures' own B3LYP-D4 energies, with no thermal terms, above the reactants' complex. None is on the paths above.", "list": [{"between": ["the products' complex", "an intermediate with the bond broken and a new group on the centre"], "is_a_saddle": true, "energy_kJ_per_mol": 157.1, "changing_bonds_ang": ["O–H 3.21"]}, {"between": ["the reactants' complex", "an intermediate with the bond broken and a new group on the centre"], "is_a_saddle": true, "energy_kJ_per_mol": 158.2, "changing_bonds_ang": ["Si–Si 3.16", "O–H 1.35", "O–H 1.10"]}]}, "starts_in_the_search": 11231, "series": ["Si–SiH₃, with H or SiH₃ on the centre, in which what changes is the number of SiH₃ groups on the centre", "Si–SiH₃, with H or OH on the centre, in which what changes is the number of OH groups on the centre", "Si–SiH₃, with H or F on the centre, in which what changes is the number of F groups on the centre", "MH₃–M′H₃, in which what changes is the elements M and M′", "Si–SiH₃, with H or NH₂ on the centre, in which what changes is the number of NH₂ groups on the centre", "SiH₃–SiH₃ with each etchant"], "structures_ang": {"the separate cluster": ["Si 0.959 0.636 -0.232", "Si -0.959 -0.636 0.233", "H 0.786 1.385 -1.506", "H 1.211 1.614 0.860", "H 2.148 -0.247 -0.360", "H -1.225 -1.594 -0.873", "H -0.777 -1.407 1.492", "H -2.143 0.249 0.387"], "the reactants' complex": ["Si -0.485 1.167 -1.372", "Si 0.125 -1.096 -1.510", "O -1.215 -0.791 2.061", "O 1.260 0.496 1.868", "H -1.305 1.425 -0.159", "H -1.285 1.549 -2.566", "H 0.724 2.030 -1.322", "H 0.766 -1.365 -2.826", "H -1.072 -1.968 -1.384", "H 1.092 -1.452 -0.440", "H -0.348 -0.331 1.995", "H -1.826 -0.221 1.570", "H 1.869 -0.064 1.360", "H 1.701 0.621 2.723"], "saddle 1": ["Si -0.486 -0.947 -0.883", "Si 1.361 1.315 -1.585", "O -1.207 -0.715 2.837", "O -0.591 0.040 0.563", "H -1.446 -1.963 -0.350", "H -1.126 -0.394 -2.092", "H 0.774 -1.679 -1.117", "H 0.919 2.680 -2.084", "H 2.764 1.663 -1.118", "H 1.697 0.662 -2.913", "H -1.408 0.034 3.423", "H -0.476 -1.192 3.268", "H 0.065 0.782 0.488", "H -0.839 -0.284 1.562"], "the products' complex": ["Si 1.216 -1.531 0.993", "Si 0.287 2.236 -0.348", "O -1.913 -1.159 -1.060", "O -0.286 -0.853 1.081", "H 1.978 -1.026 2.158", "H 1.913 -1.151 -0.263", "H 1.150 -3.015 1.056", "H -0.914 2.341 0.515", "H 0.566 3.563 -0.954", "H 0.047 1.251 -1.429", "H -2.857 -1.078 -0.849", "H -1.738 -0.431 -1.678", "H 1.456 1.819 0.463", "H -0.905 -0.966 0.314"]}, "run_times": ["search by a learned potential (OrbMol-v2) plus a model of solvation (14 atoms): 1,038 s on 16 vCPUs (AMD EPYC).", "convergence of saddles, with the descents to their ends, by B3LYP-D4 in C-PCM water, in PySCF, 3 runs (14 atoms): 249 to 600 s each on 4 vCPUs (AMD EPYC, Intel Xeon).", "relaxation of the lowest candidates by B3LYP-D4 in C-PCM water, in PySCF, 7 runs (3 to 14 atoms): 15 to 134 s each on 4 vCPUs (AMD EPYC).", "vibrations by B3LYP-D4 in C-PCM water, in PySCF, 8 runs (3 to 14 atoms): 7 to 319 s each on 4 vCPUs (AMD EPYC, Intel Xeon).", "def2-TZVPD single points in PySCF, in four functionals in SMD water, and in ωB97M-V also in C-PCM and a vacuum, 10 runs (3 to 14 atoms): 18 to 176 s each on 4 vCPUs (AMD EPYC, Intel Xeon).", "search by a learned potential (OrbMol-v2) plus a model of solvation, 5 runs (3 to 8 atoms): 10 to 25 s each on 4 vCPUs (AMD EPYC)."]}